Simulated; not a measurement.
{"formula": "SiSeS", "space_group": "Ima2", "property": "a calculation that gave no result", "of": {"calculation": "a switching path"}, "method": {"name": "a switching path, for the crystal as relaxed in r²SCAN+rVV10", "program": "The DFT code for the ground state"}, "notes": ["The remaining notes are on the crystal's structure and ground state.", "The gap in r²SCAN+rVV10 is typically 20 to 30% too narrow, by our tests."], "structure": {"cell": {"a": 5.67, "b": 9.736, "c": 5.747}, "sites": [["Si", "4a", 0, 0, 0], ["Se", "4b", 0.25, 0.1278, 0.2209], ["S", "4b", 0.25, 0.6118, 0.2947]], "relaxed_in": "r²SCAN+rVV10", "starting_structure": "a calculated one from the Open Quantum Materials Database"}, "ground_state": {"method": "r²SCAN+rVV10", "program": "dft", "energy_above_hull_meV_per_atom": 18, "magnetic_order": "none"}, "notes_on_the_results": {"notes": ["The polarisation would be the change from a reference, a non-polar structure halfway to the reversed crystal, and each one that DFT was given couldn't be relaxed, or changed too far as it relaxed. The search found only far references, which take a large shear, or a shift of over 1.2 Å for some atom or 0.56 Å as a root mean square. A real crystal may well not switch by so long a route."]}, "run_times": {"this_calculation": ["The learned potential PET-OMat, screening of polarisation-switching paths (6 atoms, 2 paths): 12 s on 4 vCPUs (AMD EPYC).", "r²SCAN+rVV10 relaxation, 2 runs (6 atoms, 72 k-points): 16 s (15 steps) and 24 s (21 steps) on 4 vCPUs (Intel Xeon).", "r²SCAN+rVV10 relaxation, 4 runs (6 atoms): from 11 s (432 k-points, 9 steps) to 31 s (800 k-points, 6 steps) on 16 vCPUs (Intel Xeon), summing to 75 s.", "Together these used 23 vCPU-minutes."]}}